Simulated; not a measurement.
{"property": "core-level binding energies and their shifts (XPS)", "surface": "β-Si₃N₄(0001) with 6.0 NH₂ and 6.0 NH per nm²", "species": "HBr (hydrogen bromide), after a reaction on the surface. It is split into Br (with no bond to the surface) and H (bonded to the surface's N). Within the adsorbate 1 Br–H bond opened.", "structure_from": "r²SCAN+rVV10 in our DFT code relaxed it, after a search with a learned potential. That search was for the whole adsorbate and met this product on the way, so other products may lie lower, and the barrier to it wasn't calculated. In that functional it lies at -1.22 eV from the clean slab and the free adsorbate.", "series": ["Core levels of the products of the adsorption of the hydrides of Ge, As, Se and Br on β-Si₃N₄(0001) with 6.0 NH₂ and 6.0 NH per nm², changing the element", "Core levels of the products of the adsorption of the hydrogen halides on β-Si₃N₄(0001) with 6.0 NH₂ and 6.0 NH per nm², changing the halogen", "Core levels of the products of the adsorption of HBr on NHx-ended nitrides, changing the nitride", "Core levels of the products of the adsorption of HBr on NHx-ended silicon nitride, changing its form and face", "Core levels of the products of the adsorption of HBr on the metals, nitrides and oxides that meet in selective deposition, changing the surface", "Core levels of the products of the adsorption of HBr on β-Si₃N₄(0001), changing how the surface is ended"], "slab": "The slab was cut from the bulk crystal, with five atomic planes. Its lowest layers are held at the bulk's places, and their cut bonds are capped with H. Its top was annealed with the learned potential PET-MAD-S 1.6, and r²SCAN+rVV10 then chose among several forms. Here its cell has 45 Si, 69 N, 46 H and Br in all, on 1.50 nm², which makes 0.67 of the added species per nm². The crystal's own narrow channels run straight through the slab, to its held back.", "definition": "A binding energy is the energy that takes one electron out of that atom's core shell, with the other electrons relaxed and the nuclei held, as in the main line of an X-ray photoelectron spectrum (XPS). It counts from the clean face's vacuum level, with the substrate's own lines held where they are on the clean face, as spectra are aligned in practice. A measured spectrum counts from the sample's Fermi level, and so lies several eV lower, so it's the distances between the lines here, the substrate's included, that compare with one. A shift is this line less the other, so that a positive one is a higher binding energy. Its initial-state part is the change in the depth of the shell's Kohn–Sham level without a hole, and its final-state part is the rest, which is negative where the hole is better screened. Satellites, multiplets and vibrations are left out.", "method": "Plane-wave PAW DFT in VASP 6.6.1, in r²SCAN, HSE06 and PBEsol, all on that one structure, with a cutoff of 450 eV, real-space projectors, Gaussian smearing of 0.05 eV, the Γ point, and the Coulomb kernel cut off across the vacuum. The PAW files are Si_GW, N_GW, H and Br_GW. Each energy is the difference of two self-consistent total energies, with and without the hole (ΔSCF). The hole is spherical and has no spin, and the rest of the core is frozen. The runs have no spin. The electron leaves the slab. Our own classical correction turns the thin slab, with a hole in every cell, into a thick solid with one hole. It treats the hole as a charge in a layered dielectric (after Komsa and Pasquarello, Phys. Rev. Lett. 110, 095505, 2013), whose permittivity is the slab's own answer to a field in r²SCAN. With a hole the bands' fillings are held, with few or no empty bands, so VASP's warnings of too few bands and of their order are expected. The energy is minimised until a step gains under 3 meV, or for at most 16 steps (twice, if those still gain over 30), in PBEsol from the ground state's orbitals, and then in each other functional from the last one's. That aims at the state which grows out of the ground state, though where the hole pulls an empty level down, electrons can drift into it. Charges are Bader's, from critic2, and count the hole's own. They're only a rough guide to a shift, since a hole makes its atom's basin swell, and the border between two atoms of one element moves easily. So a species' gain of Bader electrons overstates what the hole draws from the slab, most of all where its atom is bonded to the surface. A bond here is a distance within about 0.4 Å of the sum of two covalent radii.", "scale": "The calculation gives only differences, so each functional is made to match one measured line of each element, which no shift depends on: Br 3d5/2 at 77.36 eV in HBr gas (as given by Beach, 1985); N 1s at 405.52 eV in NH3 gas (as given by Jana and Herbert, 2023); Si 2p3/2 at 107.1 eV in SiH4 gas (our estimate from the 107.3 eV that Ozaki et al., 2016 give for Si 2p, which we take for the doublet's centre).", "known_errors": "Our lab check was on OH, water and small molecules on oxides, half of them on TiO₂. r²SCAN missed 14 measured shifts between two lines of one element in one sample by 0.30 eV on average, or 11% of their mean size (HSE06 by 0.31 eV and PBEsol by 0.29 eV), and by 1.1 at most, and had the right sign in 14 of the 14 of 0.2 eV or more. It missed 4 distances between lines of unlike elements by 0.34 eV on average, or 0.16% (HSE06 by 0.26 eV and PBEsol by 0.53 eV), and by 0.5 at most. That met our own marks. It had no case like this one, with such a species on this sort of substrate, so these values' errors may be larger. On the molecules by which we chose the PAW files, r²SCAN's shifts differed on average from those of all-electron PySCF, whose whole core relaxes, by 0.08 eV for Br (3%; 4 molecules; 0.01 eV in the final-state part alone), 0.04 eV for N (1%; 8 molecules; 0.02 eV in the final-state part alone) and 0.18 eV for Si (7%; 6 molecules; 0.11 eV in the final-state part alone). In tests on a few insulators and semiconductors, a line moved by 0.03 eV on average and 0.16 at most with the holes twice as far apart, at the same coverage (21 holes, in PBEsol); by 0.03 eV on average and 0.10 at most with a thicker slab (9 holes, in PBEsol); by 0.01 eV on average and 0.08 at most with a finer k-mesh (15 holes, in PBEsol); by 0.03 eV on average and 0.13 at most with a cutoff of 600 eV and exact projectors (9 holes, in r²SCAN). Between our thin slabs of one compound, the distance of the substrate's own lines from each other varies by up to about 0.4 eV (0.7 in SrTiO₃). No shift of a surface species from a free molecule was checked against measurements, and such a one also has the error of the face's vacuum level. The lines are for this coverage, and include the field of the species in the other cells. In three PBEsol tests outside metals, a quarter of the coverage moved a line by 0.14 to 0.37 eV, or 14 to 27% of the species' change to the vacuum level. A line also depends on its structure: bonds 0.02 Å shorter moved one molecule's Hf 4f by 0.22 eV.", "substrate": {"about": "Its own lines are of a hole on one atom near the clean slab's middle, which is only 4 Å under its outermost atoms, moved by their initial-state shifts to the mean of that element's atoms there.", "binding_energy_eV": {"Si 2p3/2": {"r²SCAN": 104.67, "HSE06": 104.68, "PBEsol": 104.55}, "N 1s": {"r²SCAN": 400.42, "HSE06": 400.44, "PBEsol": 400.55}}, "standard_deviation_of_those_atoms'_levels_in_r²SCAN_eV": {"Si": 0.05, "N": 0.1}, "electronic_permittivity_in_the_slab's_middle_in_r²SCAN": 4.1, "change_of_the_vacuum_level_from_the_clean_face's_in_r²SCAN_eV": 1.27}, "lines": [{"line": "Br 3d5/2", "atom": "Br1", "which_is": "Br (which has no bond to the surface)", "atoms_like_it_with_itself": 1, "hydrogen_bonds": ["accepted from N, 2.68 Å from the H", "accepted from N, 2.64 Å from the H", "accepted from N, 2.62 Å from the H", "accepted from N, 2.08 Å from the H"], "height_over_the_clean_face's_outermost_heavy_atom_ang": 2.0, "binding_energy_eV": {"r²SCAN": 71.19, "HSE06": 71.14, "PBEsol": 71.32}, "shifts": [{"from": "free HBr's Br bonded to H", "eV": {"r²SCAN": -6.17, "HSE06": -6.22, "PBEsol": -6.04}, "initial-state_part_in_r²SCAN_eV": -4.11, "final-state_part_in_r²SCAN_eV": -2.06}], "in_r²SCAN": {"bader_charge_without_and_with_the_hole_e": [-0.78, 0.05], "species'_gain_of_bader_electrons_with_the_hole": 0.17, "correction_for_the_hole's_images_already_included_eV": 2.36}}, {"line": "N 1s", "atom": "N2", "which_is": "surface N bonded to 3 H and Si", "atoms_like_it_with_itself": 1, "bond_lengths_ang": {"H": [1.02, 1.05, 1.07], "Si": [1.82]}, "hydrogen_bonds": ["donated to N, 1.80 Å from the H", "donated to Br, 2.08 Å from the H"], "height_over_the_clean_face's_outermost_heavy_atom_ang": 0.0, "binding_energy_eV": {"r²SCAN": 403.96, "HSE06": 404.01, "PBEsol": 403.86}, "shifts": [{"from": "the substrate's own line", "eV": {"r²SCAN": 3.54, "HSE06": 3.57, "PBEsol": 3.31}, "initial-state_part_in_r²SCAN_eV": 2.64, "final-state_part_in_r²SCAN_eV": 0.9}], "in_r²SCAN": {"bader_charge_without_and_with_the_hole_e": [-1.54, -1.43], "correction_for_the_hole's_images_already_included_eV": 2.1}}], "agreement_of_the_functionals": {"shifts_whose_sign_they_agree_on": 2, "shifts_whose_sign_they_disagree_on": 0, "their_mean_span": "0.22 eV, or 5% of the shifts' mean size"}, "clean_face's_top_atoms'_binding_energies_in_r²SCAN_eV": ["N bonded to 2 H and Si, 0.0 Å deep: 402.16", "N bonded to H and 2 Si, 1.5 Å deep: 400.95", "N bonded to 3 Si, 1.2 Å deep: 400.59", "N bonded to 3 Si, 2.9 Å deep: 400.64"], "structure": {"about": "In Å, with z along the outward normal. The atoms with lines are numbered, and the rest of the species and the slab's nearest atoms follow.", "cell_ang": [[13.158, 0.0, 0.0], [-6.579, 11.395, 0.0], [0.0, 0.0, 21.0]], "atoms": ["Br1 0.00 0.00 0.00", "N2 0.43 2.36 -2.02", "H 0.92 2.96 -1.36", "H -0.44 2.84 -2.33", "H 0.19 1.49 -1.44", "Si 1.46 2.12 -3.51", "H -1.13 -1.73 -1.61", "H 2.08 -1.15 -1.17", "H -0.35 -0.32 -2.64", "N 2.44 3.50 -3.51", "N -1.77 3.20 -3.48", "N 2.45 0.77 -3.28", "N 0.46 2.21 -4.90", "H -2.33 2.58 -2.89", "H 3.23 3.41 -2.86", "H 2.14 5.01 -1.88", "N 0.10 -0.58 -3.51", "Si -1.27 2.35 -4.90", "N -2.04 -1.92 -1.99", "N 2.36 -1.65 -2.01", "H -2.70 -2.01 -1.22"]}, "run_times": ["the ground state of a slab in VASP, in PBEsol and then r²SCAN and then HSE06, with its answer to a field (161 atoms): 1,207 s on 16 vCPUs (AMD EPYC).", "a core hole of a slab in VASP, in PBEsol and then r²SCAN and then HSE06, 2 runs (161 atoms): 713 to 801 s each on 16 vCPUs (AMD EPYC, Intel Xeon)."]}